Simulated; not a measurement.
{"formula": "HfPd3", "space_group": "P6_3/mmc", "property": "relaxed structure and ground state", "method": {"name": "r²SCANh", "program": "dft", "in_general": "The crystal is relaxed with density functional theory in a plane-wave PAW code, using r²SCANh, a hybrid of r²SCAN with a tenth of exact exchange, with spin. DFT starts from a learned potential's guess (PET-MAD or PET-OMat) where that lies near the starting structure, and from the starting structure too where the guess goes far. A few collinear magnetic orders are tried wherever a moment survives, and the relaxation keeps the starting symmetry unless such an order lowers it. All this is at 0 K, for perfectly ordered crystals, without zero-point energy, spin–orbit coupling, a Hubbard U or long-range dispersion forces. Here r²SCAN relaxes each crystal first and searches its magnetic orders. r²SCANh then relaxes it again on a coarser k-mesh, and its energy is corrected to the usual mesh by the change that r²SCAN shows between the two. That leaves an error of about 2 meV per atom in an insulator, and up to 20 in a metal. Where both functionals give a crystal no moments and a gap of over 0.15 eV, and r²SCAN shows that the coarser mesh displaces its structure, that is corrected in the same way."}, "notes": ["r²SCANh began from r²SCAN's result, and ran on a coarser k-mesh. Its energy is corrected to the usual mesh by the change that r²SCAN shows between the two, which in a metal leaves it uncertain by 5 to 20 meV per atom."], "values": {"volume_Å3_per_atom": 15.69, "density_g_per_cm3": 13.17, "formation_energy_eV_per_atom": -0.948, "band_gap_eV": 0.0, "magnetic_order": "none"}, "structure": {"cell": {"a": 5.611, "c": 9.207}, "sites": [["Hf", "2a", 0, 0, 0], ["Hf", "2c", "1/3", "2/3", 0.25], ["Pd", "6g", 0.5, 0, 0], ["Pd", "6h", 0.8309, 0.6618, 0.25]], "relaxed_in": "r²SCANh", "starting_structure": "a measured one from the Crystallography Open Database", "before_relaxation": {"space_group": "P6_3/mmc", "cell": {"a": 5.595, "c": 9.192}, "sites": [["Hf", "2a", 0, 0, 0], ["Hf", "2c", "1/3", "2/3", 0.25], ["Pd", "6g", 0.5, 0, 0], ["Pd", "6h", 0.833, 0.666, 0.25]]}}, "measured": ["Measured at an unlisted temperature: a = 5.595 Å and c = 9.192 Å (Transactions of the Metallurgical Society of AIME 215, 976, 1959; COD 1523506). The relaxed volume is 0.7% larger. In the measured cell, the relaxed fractional coordinates put every atom within 0.02 Å of its measured place."], "notes_on_the_results": {"notes": ["Relaxed HfPd₃: space group P6_3/mmc, 16 atoms in the primitive cell, 15.69 Å³ per atom, 13.17 g/cm³", "Neighbours: Hf1 has 12 Pd (6 at 2.81 and 6 at 2.83 Å) [cuboctahedron]. Hf2 has 12 Pd at 2.81 Å [anticuboctahedron]. Pd1 has 8 Pd at 2.81 Å and 4 Hf at 2.81 Å [cuboctahedron]. Pd2 has 8 Pd (2 at 2.76, 4 at 2.81 and 2 at 2.85 Å) and 4 Hf (2 at 2.81 and 2 at 2.83 Å) [anticuboctahedron]. The shortest Hf–Hf distance is 3.97 Å.", "Formation energy: −0.948 eV per atom, from hcp Hf (space group P6_3/mmc) and fcc Pd (space group Fm-3m, ferromagnetic in the lowest state that our search found in r²SCANh, unlike the real metal).", "Magnetism: no moments. No lower state with moments came from a search in r²SCAN, or from a start with high spins in r²SCANh.", "r²SCAN had relaxed the crystal to 15.78 Å³ per atom.", "Band gap (r²SCANh): none, so it is a metal."]}, "run_times": {"this_calculation": ["r²SCAN single point, 7 runs (16 atoms): from 11 s (75 k-points) to 38 s (486 k-points) on 4 vCPUs, summing to 2.7 min.", "r²SCAN relaxation (16 atoms, 196 k-points, 5 steps): 11 s on 16 vCPUs (AMD EPYC).", "r²SCANh single point, 3 runs (16 atoms, 75 k-points): from 40 s to 3.6 min (spin-polarised) on 32 vCPUs, summing to 5.8 min.", "r²SCANh relaxation (16 atoms, 75 k-points, 4 steps): 2.9 min on 32 vCPUs (AMD EPYC).", "Together these used 4.9 vCPU-hours."]}}